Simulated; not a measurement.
{"formula": "C17H19IN2O", "space_group": "P-1", "property": "relaxed structure and formation energy", "method": {"name": "r²SCAN+rVV10", "program": "dft", "known_error": "On molecular and organic crystals with hydrogen in our tests, none with a Hubbard U, it put 14 formation energies 0.1 eV per atom below their measured enthalpies, and made volumes 5% too small, on average. Its competing phases and elements may have used any of our builds. Put on one zero, their energies agreed within 0.13 meV per atom in nine of ten, but about one magnetic run in fifty ended in another state."}, "notes": ["The values with spin–orbit coupling rest on a further run, with no atom moved. All the others leave it out.", "The hull is built from a list of measured and predicted phases of these elements, in the same method. Most of those were relaxed by a learned potential and then loosely by DFT, which in a few left the potential's cell as it was.", "The formation energy leaves out zero-point energy, which matters with so much hydrogen.", "The cohesive energy is relative to free atoms, and not to free molecules.", "An organic compound can lie far above the hull and still keep, since its bonds change only over high barriers.", "The groups are judged by their atoms' distances, and leave out bonds to metals.", "A label such as C1 counts that element's sites, in the structure's order.", "The formation energy is relative to graphite, H₂ molecules, O₂ molecules, N₂ molecules and solid I₂.", "Our list of phases has no other structure of this formula, so none was compared.", "In a crystal of molecules, the gap in r²SCAN+rVV10 was typically 35 to 45% narrower than by G₀W₀ in our tests."], "structure": {"cell": {"a": 9.411, "b": 9.546, "c": 10.085, "alpha": 70.12, "beta": 68.41, "gamma": 67.83}, "sites": [["C", "2i", 0.0406, 0.3214, 0.4271], ["C", "2i", 0.0454, 0.1232, 0.2718], ["C", "2i", 0.059, 0.0087, 0.209], ["C", "2i", 0.075, 0.7098, 0.1378], ["C", "2i", 0.0701, 0.1638, 0.8247], ["C", "2i", 0.0701, 0.0476, 0.7577], ["C", "2i", 0.0832, 0.6275, 0.0419], ["C", "2i", 0.0956, 0.8153, 0.6263], ["C", "2i", 0.1999, 0.6549, 0.2041], ["C", "2i", 0.2107, -0.0108, 0.6553], ["C", "2i", 0.2056, 0.4956, 0.0156], ["C", "2i", 0.222, 0.8797, 0.5886], ["C", "2i", 0.2285, 0.5526, 0.5872], ["C", "2i", 0.3211, 0.5199, 0.1827], ["C", "2i", 0.3248, 0.4334, 0.0912], ["C", "2i", 0.4489, 0.7729, 0.8375], ["C", "2i", 0.4451, 0.2163, 0.9737], ["H", "2i", 0.0178, 0.3779, 0.5135], ["H", "2i", -0.0097, 0.671, 0.9869], ["H", "2i", 0.0855, 0.3956, 0.3213], ["H", "2i", 0.1312, 0.2103, 0.4443], ["H", "2i", 0.1451, 0.1697, 0.239], ["H", "2i", 0.1685, 0.9687, 0.1276], ["H", "2i", 0.1984, 0.7147, 0.2791], ["H", "2i", 0.1809, 0.4744, 0.6895], ["H", "2i", 0.2081, 0.4371, 0.9394], ["H", "2i", 0.2633, 0.4971, 0.4969], ["H", "2i", 0.309, 0.037, 0.6248], ["H", "2i", 0.3344, 0.5671, 0.5944], ["H", "2i", 0.3368, 0.1837, -0.0018], ["H", "2i", 0.3789, 0.8885, 0.8552], ["H", "2i", 0.3676, 0.7027, 0.8694], ["H", "2i", 0.4129, 0.4787, 0.2387], ["H", "2i", 0.4541, 0.8882, 0.025], ["H", "2i", 0.4643, 0.2904, 0.8625], ["H", "2i", 0.4909, 0.2158, 0.2799], ["O", "2i", 0.1963, 0.1557, 0.8437], ["N", "2i", 0.1073, 0.7022, 0.562], ["N", "2i", 0.4352, 0.2945, 0.0786], ["I", "2i", 0.4275, 0.833, 0.4122]], "relaxed_in": "r²SCAN+rVV10", "before_relaxation": {"source": "a measured one from the Crystallography Open Database", "space_group": "P-1", "cell": {"a": 9.538, "b": 9.656, "c": 10.231, "alpha": 72.58, "beta": 68.51, "gamma": 67.82}, "sites": [["C", "2i", 0.0288, 0.3212, 0.4192], ["C", "2i", 0.0314, 0.1231, 0.2633], ["C", "2i", 0.0458, 0.0065, 0.2018], ["C", "2i", 0.0723, 0.6988, 0.142], ["C", "2i", 0.0734, 0.175, 0.8239], ["C", "2i", 0.077, 0.0562, 0.7561], ["C", "2i", 0.0897, 0.6116, 0.0463], ["C", "2i", 0.1034, 0.8215, 0.6287], ["C", "2i", 0.19, 0.6513, 0.211], ["C", "2i", 0.2117, 0.0027, 0.6487], ["C", "2i", 0.2146, 0.4824, 0.0222], ["C", "2i", 0.223, 0.8911, 0.5833], ["C", "2i", 0.237, 0.56, 0.5953], ["C", "2i", 0.3132, 0.5201, 0.1907], ["C", "2i", 0.3283, 0.4292, 0.0984], ["C", "2i", 0.445, 0.7634, 0.8319], ["C", "2i", 0.4603, 0.2065, 0.9852], ["H", "2i", 0.0102, 0.384, 0.487], ["H", "2i", 0.0128, 0.6428, 0.9966], ["H", "2i", 0.0665, 0.374, 0.3214], ["H", "2i", 0.1085, 0.2235, 0.4376], ["H", "2i", 0.1155, 0.1663, 0.2312], ["H", "2i", 0.1401, 0.9693, 0.1305], ["H", "2i", 0.1843, 0.7109, 0.2728], ["H", "2i", 0.1933, 0.5048, 0.6902], ["H", "2i", 0.225, 0.4282, 0.9539], ["H", "2i", 0.2656, 0.4986, 0.5233], ["H", "2i", 0.2973, 0.0433, 0.6198], ["H", "2i", 0.3312, 0.5794, 0.5939], ["H", "2i", 0.3621, 0.1819, 0.0084], ["H", "2i", 0.3775, 0.8659, 0.8483], ["H", "2i", 0.3794, 0.6959, 0.8611], ["H", "2i", 0.3902, 0.4899, 0.2401], ["H", "2i", 0.4524, 0.888, 0.0084], ["H", "2i", 0.4825, 0.2658, 0.8878], ["H", "2i", 0.4972, 0.2324, 0.2698], ["O", "2i", 0.1943, 0.1671, 0.8467], ["N", "2i", 0.1182, 0.7054, 0.5633], ["N", "2i", 0.4436, 0.2943, 0.0849], ["I", "2i", 0.4197, 0.8419, 0.4051]]}}, "values": {"formation_energy_eV_per_atom": -0.067, "energy_above_hull_meV_per_atom": 206, "cohesive_energy_eV_per_atom": 4.8, "band_gap_eV": 2.29, "gap_is_direct": false, "least_direct_gap_eV": 2.33, "density_g_per_cm3": 1.73, "volume_Å3_per_atom": 9.48, "magnetic_order": "none", "formation_energy_with_spin_orbit_eV_per_atom": -0.067, "band_gap_with_spin_orbit_eV": 2.29, "least_direct_gap_with_spin_orbit_eV": 2.33, "covalent_groups_of_non_metals_per_formula_unit": {"C17H19IN2O": 1}, "dimensions_of_bonding": 0, "is_polar": false, "nearest_neighbours_Å": {"C–H": 1.08, "C–O": 1.24, "C–N": 1.35, "C–C": 1.37, "C–I": 2.11}, "neighbours": {"C1, C13, C16 and C17": "3 H at 1.09 to 1.10 Å and 1 N at 1.45 to 1.46 Å", "C2, C3, C7, C9, C10, C11 and C14": "1 H at 1.08 to 1.09 Å and 2 C at 1.37 to 1.42 Å (C–C–C 120 to 122°)", "C4 and C6": "3 C at 1.40 to 1.48 Å", "C5": "1 O at 1.24 Å and 2 C at 1.47 and 1.48 Å", "C8 and C15": "1 N at 1.35 to 1.39 Å and 2 C at 1.41 to 1.42 Å", "C12": "2 C at 1.38 and 1.41 Å (122° apart) and 1 I at 2.11 Å", "H1, H2, H3, H4, H5, H6, H7, H8, H9, H10, H11, H12, H13, H14, H15, H16, H17, H18 and H19": "1 C at 1.08 to 1.10 Å", "O": "1 C at 1.24 Å", "N1 and N2": "3 C at 1.35 to 1.46 Å", "I": "1 C at 2.11 Å"}, "lowest_mixture_of_other_formulas": [{"formula": "C", "share_of_atoms": 0.362}, {"formula": "CH4", "space_group": "I-43m", "share_of_atoms": 0.312, "formation_energy_eV_per_atom": -0.258, "structure_is_from": "the Materials Project"}, {"formula": "NH3·H2O", "space_group": "Pbca", "share_of_atoms": 0.175, "formation_energy_eV_per_atom": -0.675}, {"formula": "NH4I", "space_group": "P4/nmm", "share_of_atoms": 0.15, "formation_energy_eV_per_atom": -0.499, "structure_is_from": "the Materials Project"}], "energy_above_that_mixture_meV_per_atom": 206}, "measured": ["Measured at 150 K: a = 9.538 Å, b = 9.656 Å, c = 10.231 Å, α = 72.58°, β = 68.51° and γ = 67.82° (Vaz et al., CrystEngComm, 2017; COD 7227881). The relaxed volume is 4.9% smaller. In the measured cell, the relaxed fractional coordinates put every atom but H within 0.20 Å of its measured place, and every H within 0.36 Å. A measured place of H is often rough, above all where it was found with X-rays, which hardly see H and put it too near the atom that it is bonded to."], "notes_on_the_results": {"notes": ["DFT reaches this structure both by itself and after a learned potential has taken the relaxation's first steps. No distortion of lower symmetry was looked for, except any that an order of spins or orbitals brings, so the crystal may be unstable against one.", "The strongest bonds, judged by their lengths, form separate C₁₇H₁₉ON₂I groups, and the shortest contact between those is H–H at 2.16 Å. Between atoms other than H it is C–C at 3.10 Å.", "No moments survive from a start with parallel spins.", "The band gap is indirect, from the zone-boundary point k = (0, 0.5, 0) to the zone-boundary point k = (0, 0, 0.5). The least direct gap lies at the zone-boundary point k = (0, 0, 0.5). Here k is in the reciprocal axes of the conventional cell."]}, "run_times": {"relaxation_and_ground_state": ["The learned potential PET-MAD, first guess at the structure, which DFT may not use (80 atoms): 43 s on 4 vCPUs (Intel Xeon).", "r²SCAN+rVV10 single point, 3 runs (80 atoms, 12 k-points): from 7 s to 15 s (spin-polarised) on 16 vCPUs (AMD EPYC), summing to 34 s.", "r²SCAN+rVV10 relaxation, 4 runs (80 atoms): from 21 s (18 k-points, 2 steps) to 62 s (8 k-points, 13 steps) on 16 vCPUs, summing to 2.3 min.", "r²SCAN+rVV10 single point with band energies, 2 runs (80 atoms, 18 k-points): 21 s (bands at 69 k-points) and 44 s (bands at 30 k-points) on 16 vCPUs.", "r²SCAN+rVV10+SOC single point with band energies (80 atoms, 12 k-points, bands at 13 k-points): 33 s on 16 vCPUs (Intel Xeon).", "Together these used 75 vCPU-minutes."]}}